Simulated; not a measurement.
{"formula": "FeNi3", "space_group": "Pm-3m", "property": "relaxed structure and ground state", "method": {"name": "OFR2", "program": "VASP 6.6.1", "in_general": "The crystal is relaxed with density functional theory in VASP, a plane-wave PAW code, using OFR2, a meta-GGA functional that takes the density's Laplacian in place of the orbitals' kinetic energy, with spin. DFT starts from a learned potential's guess (PET-MAD or PET-OMat) where that lies near the starting structure, and from the starting structure too where the guess goes far. A few collinear magnetic orders are tried wherever a moment survives, and the relaxation keeps the starting symmetry unless such an order lowers it. All this is at 0 K, for perfectly ordered crystals, without zero-point energy, spin–orbit coupling, a Hubbard U or long-range dispersion forces. VASP gives the energies, forces and stresses, and our own optimiser moves the atoms and the cell, with the stress corrected for the finite cutoff. In our tests 14 of 17 magnets with up to four atoms gave a result, for 4 to 38 core-hours each, and most larger ones hadn't after three hours on 16 CPUs. Its stress missed its energy's slope by enough to move the volumes of elemental H, Mn and Fe by 4 to 5%, and its forces on Zr were noisy by up to 0.08 eV/Å. Two elements that it doesn't take here converged in it to energies that seem too low by over 0.1 eV per atom, and a compound could do the same.", "caveats": ["In our tests this functional took one or more elements, which it isn't run on, to energies that seem too low by over 0.1 eV per atom. A compound could do the same."]}, "structure": {"cell": {"a": 3.495}, "sites": [["Fe", "1a", 0, 0, 0], ["Ni", "3c", 0, 0.5, 0.5]], "relaxed_in": "OFR2", "starting_structure": "a measured one from the Crystallography Open Database", "before_relaxation": {"space_group": "Pm-3m", "cell": {"a": 3.545}, "sites": [["Fe", "1a", 0, 0, 0], ["Ni", "3c", 0, 0.5, 0.5]]}}, "values": {"volume_Å3_per_atom": 10.68, "density_g_per_cm3": 9.02, "formation_energy_eV_per_atom": -0.09, "band_gap_eV": 0.0, "magnetic_order": "ferromagnetic", "net_spin_moment_μB_per_formula_unit": 4.93, "largest_atomic_spin_moment_μB": 2.96}, "measured": ["Measured at an unlisted temperature: a = 3.545 Å (Ahmed and Bevan, Mineralogical Magazine, 1981; COD 9013941). The relaxed volume is 4.2% smaller."], "notes_on_the_results": {"notes": ["Relaxed FeNi₃: space group Pm-3m, 4 atoms in the primitive cell, 10.68 Å³ per atom, 9.02 g/cm³", "Neighbours: Fe has 12 Ni at 2.47 Å [cuboctahedron]. Ni has 4 Fe at 2.47 Å and 8 Ni at 2.47 Å [cuboctahedron]. The shortest Fe–Fe distance is 3.50 Å.", "Formation energy: −0.090 eV per atom, from ferromagnetic bcc Fe (space group Im-3m) and ferromagnetic fcc Ni (space group Fm-3m).", "Magnetism: ferromagnetic, with a net moment of 4.93 μB per formula unit (μ₀M = 1.346 T). The moments within atomic spheres, whose radii are about 0.4 of each atom's shortest bond and so grow with it, are Fe 2.96, Ni 0.73 μB.", "This is the lowest state found from seven collinear starts. On the structure relaxed from parallel spins, rougher runs with fewer k-points give the states these energies in meV per Fe or Ni atom, by the share of Fe–Fe pairs that are opposed: parallel, 0; 1/6 at 3.49 Å, +42; 1/3 at 3.49 Å, +74; 2/3 at 3.49 Å, +82; all at 3.49 Å, +114. With each relaxed and with the full k-points, the best other state of short period lies 74 meV per Fe or Ni atom higher. An order that turns over less often, as with two layers up and two down, or unevenly, as with one spin in four, lies closer to parallel spins, at +42 meV per Fe or Ni atom in the rougher runs, but isn't counted as the best other state. The list leaves out the state without moments, which lies at +313.", "Band gap (OFR2): none, so it is a metal. The density of states at the Fermi level, averaged over about 0.1 eV, is 0.72 per eV per atom. Its spin polarisation is 59%, in favour of the minority spin."]}, "run_times": {"this_calculation": ["VASP, OFR2 single point, 10 runs (light settings): from 49 s (4 atoms, 108 k-points, spin-polarised) to 9.2 min (8 atoms, 432 k-points, spin-polarised) on 4 vCPUs (AMD EPYC), summing to 31 min.", "VASP, OFR2 single point, 2 runs (spin-polarised): 5.8 min (8 atoms, 512 k-points) and 10 min (16 atoms, 256 k-points, light settings) on 16 vCPUs (AMD EPYC).", "The learned potential PET-OMat, finite-difference Hessian to precondition DFT's relaxation, 3 runs: from 10 s (4 atoms) to 13 s (8 atoms) on 4 vCPUs (AMD EPYC), summing to 35 s.", "VASP, OFR2 relaxation, 3 runs (spin-polarised, 3 steps): from 3.8 min (4 atoms, 500 k-points) to 15 min (8 atoms, 512 k-points) on 16 vCPUs (AMD EPYC), summing to 25 min.", "VASP, OFR2 single point with band energies (4 atoms, 2,916 k-points, bands at 118 k-points, spin-polarised): 4.1 min on 16 vCPUs (AMD EPYC).", "Together these used 14 vCPU-hours."]}}